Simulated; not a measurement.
{"film": "amorphous In–Ga–Zn oxide (In:Ga:Zn = 3:1:2)", "defect": "an oxygen vacancy", "method": "Plane-wave PAW DFT in VASP 6.6.1, with the potentials In_d, Ga_d_GW, Zn, O and H, at 450 eV, in a periodic amorphous cell of about 72 metal atoms, made self-consistent at the one k-point (¼, ¼, ¼). Each run begins with a rough one in PBEsol, which in a charged cell gives a BRMIX warning, as it starts from neutral atoms. Every run is a single point at a structure that r²SCAN relaxed in our DFT code, in a cell that a learned potential had quenched. A defect's structure is a minimum from a search about one site. It needn't be the lowest there, nor its charge the stable one. The cell has one defect for about 100 O, and a uniform background cancels any charge. Its O are matched to the perfect film's by the least movement, which also names any vacant site, and a distance from the defect is from the nearest of that site and its H. r²SCAN and LAK are meta-GGAs, and HSE06 is a screened hybrid. A quadrupole coupling, as NMR sees it, is C_Q = eQV_zz/h, where V_zz is the largest principal value in size of the electric field gradient at the nucleus, with the atoms at rest and no spin. η is that tensor's asymmetry, from 0 to 1, and near 1 the sign of C_Q means little. Q is 2.85783 for ²H, −25.58 for ¹⁷O, 772 for ¹¹⁵In, 107 for ⁷¹Ga and 122 for ⁶⁷Zn, in mb (Pyykkö, Mol. Phys. 116, 1328, 2018), the last good to 8%. The cores are frozen, so their polarisation is left out. The atoms described are any H, any hydroxyl's O, the nearest metal to any H on metal and, where electrons are trapped, the nearby metal or pair of metals whose spheres gain most s electrons in r²SCAN. Beside an H, those must also match the metals that hold the electrons in our DFT code. If that leaves no O or no metal, the most changed one is added, which is that within 4 Å whose 1s level the defect moves most, up or down. In, Ga and Zn count as bonded to O within 2.65, 2.35 and 2.5 Å, and to H within 2.45, 2.2 and 2.25, and H to O within 1.3.", "film's_making": "The film is modelled by 7 cubic, periodic and stoichiometric cells of 168 atoms, with no surface and no hydrogen of their own. A learned potential cooled each from a melt, at 10 K/ps from 1,900 to 700 K, at no pressure. 1 more of this film's cells was dropped for beginning to crystallise. r²SCAN relaxed the cells to zero pressure, though a cube keeps a shear stress of about 1 GPa, and aged them: it put a vacancy (neutral, and +2) or a proton at each O, or a hydride beside each metal atom, relaxed, undid that and relaxed again, and kept any form that was over 0.04 eV lower with no O–O or metal–metal bond. A wider search can still find lower ones. A sputtered or ALD film isn't made so, and its structure may differ.", "known_errors": "Against PySCF's r²SCAN with all electrons in 11 small molecules, the gradients at In, Ga and Zn were on average 10 to 12% too small with the usual potentials, and 2 to 4% with semicore ones, which free the next s and p shells. With either they were about 4% too small at O, and 3% too large at H. In four cells of amorphous InGaZnO₄, semicore potentials raised In's by 10%, Ga's by 9% and Zn's by 4%. No value here is corrected for that. In five defects' cells with the usual potentials, a cutoff of 600 eV or four k-points moved an element's in r²SCAN by under 1% on average. No larger cell was tried, and no second code has repeated a film.", "lab_check": "Against seven measured couplings of Zn, Ga and O in crystalline oxides and hydroxides, r²SCAN's median miss was 20%, which misses our bar of 15%, LAK's 20% and HSE06's 18%. r²SCAN's were 20 to 26% too small at three Ga, 43% at the one Zn, and up to 17% too large at three O. With semicore potentials, which we tried afterwards, its median miss was 18%. We found none at In or H, or in a film.", "series": "Quadrupole couplings: oxygen vacancies in amorphous In–Ga–Zn oxide (In:Ga:Zn = 3:1:2)", "cell": {"name": "cell 7, site 76", "atoms_with_no_defect": "In36 Ga12 Zn24 O96", "side_Å": 12.89, "film's_density_g/cm³": 6.19}, "charge": "+2", "metals_about_the_vacant_site_in_the_perfect_film": "In2Zn", "atoms_within_4_Å_of_the_defect_or_described_below,_by_their_numbers_in_this_cell,_xyz_in_Å": "the vacant site: 0.00 0.00 0.00; Zn 50: -1.40 -1.43 0.79; In 0: 0.66 1.21 1.81; O 131: 1.88 -0.42 1.38; In 1: 2.29 -0.22 -0.76; O 117: -1.17 0.29 2.16; O 99: -1.71 0.55 -1.81; O 126: -0.26 2.60 0.45; O 123: -0.81 -2.34 -1.00; Zn 55: -0.71 -0.95 -2.46; O 108: 1.79 1.79 -1.37; O 75: 1.17 -0.45 -2.65; In 18: -0.69 2.37 -1.66; O 80: -3.19 -0.75 0.65; O 159: 1.77 -3.08 0.64; In 15: -2.97 1.28 1.61; O 73: -1.05 -2.72 2.14; O 90: 2.41 2.43 1.40; In 14: -3.68 0.00 -1.30", "about_this_form": ["The film doesn't go back once this defect is undone, so its changes include a lasting rearrangement."], "nuclei": [{"nucleus": "¹⁷O of atom 117", "is": "the most changed O within 4 Å", "neighbours_(and_how_many_O_each_metal_has)": "Zn at 2.05 Å (4 O), In at 2.08 Å (5 O), In at 2.13 Å (5 O), Zn at 2.21 Å (4 O)", "from_the_defect_Å": 2.48, "in_the_perfect_film": "Zn at 1.95 Å (4 O), In at 2.05 Å (5 O), In at 2.06 Å (6 O)", "moved_from_there_Å": 0.49, "in_the_perfect_film_in_r²SCAN": {"C_Q_MHz": 4.95, "η": 0.49}, "C_Q_MHz": {"r²SCAN": -2.53, "LAK": -2.36, "HSE06": -2.71}, "η": {"r²SCAN": 0.5, "LAK": 0.56, "HSE06": 0.47}}, {"nucleus": "⁶⁷Zn of atom 50", "is": "the most changed metal within 4 Å", "neighbours": "O at 1.91, 1.91, 2.09 and 2.21 Å; nearest metal Ga at 3.12 Å", "from_the_defect_Å": 2.15, "in_the_perfect_film": "O at 1.94, 1.94, 1.97 and 2.10 Å; nearest metal Ga at 2.99 Å", "moved_from_there_Å": 0.32, "in_the_perfect_film_in_r²SCAN": {"C_Q_MHz": 17.0, "η": 0.86}, "C_Q_MHz": {"r²SCAN": 28.0, "LAK": 28.6, "HSE06": 28.3}, "η": {"r²SCAN": 0.89, "LAK": 0.88, "HSE06": 0.91}}], "other_atoms_within_4_Å": {"columns": "the atom (and its neighbours), its distance from the defect in Å, C_Q in MHz in the perfect film in r²SCAN, the same here in r²SCAN, LAK and HSE06, and η here in r²SCAN", "rows": ["In 0 (5 O, was 6 O) 2.28 216 -148 -147 -155 0.90", "O 131 (In2Ga, was In2GaZn) 2.37 -3.08 6.56 6.24 6.79 0.74", "In 1 (5 O, was 6 O) 2.42 -346 242 239 253 0.47", "O 99 (In2Zn) 2.55 4.39 5.38 4.95 5.69 0.71", "O 126 (In3Zn) 2.65 -3.87 3.25 3.08 3.33 0.82", "O 123 (InZn3) 2.67 2.12 2.42 2.31 2.51 0.45", "Zn 55 (4 O) 2.73 14.9 -13.1 -13.2 -13.6 0.90", "O 108 (In4Zn, was In3Zn) 2.88 -2.20 2.12 2.06 2.23 0.22", "O 75 (In2Zn2) 2.93 1.54 2.27 2.17 2.36 0.79", "In 18 (6 O, was 5 O) 2.98 -319 110 109 116 0.39", "O 80 (In3Zn) 3.34 -1.80 -2.37 -2.30 -2.47 0.50", "O 159 (InGaZn, was In2GaZn) 3.61 -2.60 5.58 5.30 5.73 0.39", "In 15 (5 O) 3.62 -158 -113 -110 -119 0.83", "O 73 (InGaZn) 3.62 5.21 5.20 4.86 5.42 0.27", "O 90 (In3Zn) 3.69 0.38 -1.56 -1.52 -1.54 0.26", "In 14 (6 O) 3.90 -147 -112 -112 -118 0.26"]}, "run_times": ["r²SCAN ground state, with core levels and field gradients, in VASP, 2 runs (167 to 168 atoms): 721 to 1,007 s each on 16 vCPUs (AMD EPYC).", "LAK ground state, with core levels and field gradients, in VASP (167 atoms): 998 s on 16 vCPUs (AMD EPYC).", "HSE06 ground state, with core levels and field gradients, in VASP (167 atoms): 2,806 s on 16 vCPUs (AMD EPYC)."]}